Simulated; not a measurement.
{"formula": "Sr4MgRe2O12", "space_group": "R-3m", "property": "Seebeck coefficient against doping and temperature", "of": {"carriers": "electrons"}, "method": {"name": "Boltzmann equation at a constant relaxation time, on HSE06's bands with spin–orbit coupling, as our own script fitted them to its levels and r²SCAN's", "program": "The DFT code and BoltzTraP2 26.3.1", "known_error": "In our only tests with gaps over 1 eV in r²SCAN, on three oxides and TiCoSb, whose gaps reach 2.2 eV, it fell short of all 14 measured coefficients, typically by a third. Our checks add no k-points between the lines that a note describes, so a value can occasionally be off by several times what they show, above all where many bands cross near an edge, as in a supercell."}, "notes": ["Each mass is that of one parabolic band with as many electrons and the same conductivity or Seebeck coefficient.", "The values without an axis are for grains of all orientations side by side.", "While one sign of carrier conducts, the coefficient depends on how the relaxation time changes with energy, and not on its length. The second set of values has scattering in proportion to the density of states, which in doped crystals missed measurements by more, nearly always falling short, and sometimes had the wrong sign.", "Doping only moves the Fermi level in the static crystal's bands, which is crude at 10²¹ per cm³. Phonon drag and polarons are left out, and whether the crystal can be so doped or so heated isn't calculated.", "The remaining notes are on the crystal's structure and ground state.", "The gap in r²SCAN is typically 20 to 30% too narrow, by our tests."], "caution": "Some of these results are doubtful; see the notes after them.", "structure": {"cell": {"a": 5.534, "c": 26.797}, "sites": [["Sr", "6c", 0, 0, 0.1324], ["Sr", "6c", 0, 0, 0.2915], ["Mg", "3a", 0, 0, 0], ["Re", "6c", 0, 0, 0.4206], ["O", "18h", 0.1591, 0.8409, 0.623], ["O", "18h", 0.1622, 0.8378, 0.4563]], "relaxed_in": "r²SCAN", "starting_structure": "a calculated one from the Materials Cloud three-dimensional crystals database, as copied in the data set Massive Atomic Diversity"}, "values": {"net_doping_per_cm3": [1e+18, 1e+19, 1e+20, 1e+21], "seebeck_coefficient_microvolt_per_K": {"300 K": [-710, -512, -315, -130], "600 K": [-775, -577, -378, -182], "900 K": [-806, -608, -409, -210]}, "seebeck_coefficient_with_scattering_by_density_of_states_microvolt_per_K": {"300 K": [-665, -467, -270, -91], "600 K": [-744, -546, -348, -156], "900 K": [-785, -586, -388, -192]}, "seebeck_coefficient_by_axis_microvolt_per_K": {"a": {"300 K": [-712, -513, -316, -132], "600 K": [-777, -578, -380, -183], "900 K": [-807, -609, -410, -212]}, "c": {"300 K": [-703, -505, -308, -121], "600 K": [-768, -570, -372, -176], "900 K": [-800, -602, -403, -205]}}, "conductivity_over_relaxation_time_1e18_per_ohm_m_s": {"300 K": [0.015, 0.15, 1.5, 13], "600 K": [0.011, 0.1, 1.0, 9.4], "900 K": [0.0079, 0.079, 0.78, 7.2]}, "conductivity_over_relaxation_time_by_axis_1e18_per_ohm_m_s": {"a": {"300 K": [0.018, 0.18, 1.8, 15], "600 K": [0.013, 0.13, 1.3, 11], "900 K": [0.0097, 0.097, 0.96, 8.9]}, "c": {"300 K": [0.0091, 0.09, 0.89, 7.4], "600 K": [0.006, 0.06, 0.59, 5.2], "900 K": [0.0044, 0.044, 0.43, 4.0]}}, "fermi_level_above_the_conduction_band_bottom_eV": {"300 K": [-0.15, -0.09, -0.03, 0.04], "600 K": [-0.37, -0.25, -0.13, 0.0], "900 K": [-0.6, -0.42, -0.24, -0.05]}, "conductivity_mass_in_electron_masses": {"300 K": [1.9, 1.9, 1.9, 2.2], "600 K": [2.7, 2.7, 2.7, 3.0], "900 K": [3.6, 3.6, 3.6, 3.9]}, "seebeck_mass_in_electron_masses": {"300 K": [5.4, 5.3, 5.3, 5.0], "600 K": [4.4, 4.4, 4.4, 4.1], "900 K": [3.8, 3.7, 3.7, 3.5]}, "highest_power_factor_over_relaxation_time_1e10_W_per_m_K2_s": {"300 K": 23, "600 K": 31, "900 K": 32}, "doping_at_that_power_factor_per_cm3": {"300 K": 6e+20, "600 K": 9e+20, "900 K": 1e+21}, "seebeck_coefficient_at_that_power_factor_microvolt_per_K": {"300 K": -170, "600 K": -188, "900 K": -210}, "gap_of_these_bands_eV": 3.16}, "ground_state": {"method": "r²SCAN", "program": "dft", "energy_above_hull_meV_per_atom": 0, "magnetic_order": "none"}, "notes_on_the_results": {"notes": ["The bands are r²SCAN's, corrected by a fit to HSE06's own levels at 35 k-points. Near the edges the fit misses a point that is left out of it by about 2 meV, on average.", "The bands have a gap of 3.16 eV, against a gap of 2.21 eV in r²SCAN with spin–orbit coupling.", "Within 0.3 eV of their bottom, the conduction bands have minima at the zone-boundary point k = (0.5, 0, 0.5) (3 valleys), at Γ (one valley, 0.06 eV higher), at the zone-boundary point k = (0, 0.5, 1) (3 valleys, 0.15 eV higher), at the zone-boundary point k = (0, 0, 1.5) (one valley, 0.15 eV higher) and further off at other points. Here k is in the reciprocal axes of the conventional cell. Valleys with a barrier of under 15 meV between them count as one. Where two bands cross, the interpolation can make the crossing look like a valley.", "The sums count the calculated bands' states within 1.2 eV of the band edges, with BoltzTraP2's limit on the Fermi function's argument (fd._FD_XMAX) set to 60. For the second set, our script finds the mean squared velocity at each energy in bins of 0.005 meV, on up to eight randomly shifted k-meshes.", "BoltzTraP2 interpolated the bands from 262 k-points that symmetry leaves distinct, and misses further points near the edges by about 1 meV. The crystal's lattice planes lie up to 8.9 Å apart, so each k-point near a band edge was put on a line of 16 across the zone, at right angles to those planes. As a check, the sums were repeated with lines of half as many, and with a Fourier series that is smoother from one line to the next, each time with other random shifts. That changes the given tables of Seebeck coefficients and conductivities by 1% or less, with a coefficient's size taken as at least 86 μV/K and at most 500.", "The highest power factor is sought among the dopings of 10¹⁷ to 10²¹ per cm³ that give the coefficient the carriers' own sign, and leave the Fermi level within 0.5 eV of the gap. At 900 K it is still rising at one of those limits."]}, "run_times": {"this_property": ["r²SCAN+SOC single point with band energies, 5 runs (19 atoms, 49 k-points): from 9 s (bands at 5 k-points) to 30 s (bands at 54 k-points) on 16 vCPUs (AMD EPYC), summing to 87 s.", "Gaussian-process model of a hybrid's correction to the bands, 3 runs: 1 to 2 s each on 4 vCPUs (AMD EPYC), summing to 4 s.", "HSE06+SOC single point with band energies, 3 runs (19 atoms, 25 k-points, light settings): from 59 s (bands at 9 k-points) to 89 s (bands at 12 k-points) on 32 vCPUs (AMD EPYC), summing to 3.5 min.", "r²SCAN+SOC single point with band energies, 2 runs (19 atoms, 49 k-points, bands at 77 k-points): 45 to 92 s each on 16 vCPUs (Intel Xeon).", "BoltzTraP2, band interpolation and Boltzmann transport, 3 runs (19 atoms, 19 bands): from 20 s (134 irreducible k-points) to 23 s (262 irreducible k-points) on 4 vCPUs (AMD EPYC), summing to 65 s.", "BoltzTraP2, band interpolation and search for valleys (19 atoms, 19 bands, 114 irreducible k-points): 3 s on 4 vCPUs (AMD EPYC).", "Together these used 3.0 vCPU-hours."]}}